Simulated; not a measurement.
{"formula": "Ni4PdAlP", "space_group": "P4/mmm", "property": "orbital make-up of the electronic states", "method": {"name": "r²SCAN, with Löwdin's projections of the states", "program": "our DFT code", "known_error": "In our tests on 61 crystals, our DFT code and VASP agreed within 0.05 eV on a centre and 1 point on a share nine times in ten, but another choice of orbitals often changes a share by 10 to 60% of itself, and typically moves a centre by 0.1 eV, or by 0.3 for an early metal's d and 0.7 for a metal's p."}, "notes": ["Our DFT code projects the states on free atoms' orbitals, made orthogonal by Löwdin's method, and our own script averages over energy, so counts and shares are approximate.", "A shell's centre is the mean energy of the middle 80% of its filled states, over all its element's atoms, and its marks are the means around their 10% and 90% points. Its count includes its share of the bonds, so a formally empty shell has one too.", "Energies are from the Fermi level, and states are counted down to −12 eV, or −17 for Al 3p and P 3p. A shell may have gaps between its marks, so its centre is a mean and needn't be a level. Weight in a distant band can pull a mark far out, and the centre too.", "Densities of states are of both spins, and are converged to about 5%, except beside narrow peaks and in dips. Those at the Fermi level are averaged over about 0.1 eV, so beside a steep edge they take in its tail.", "The rest of the states lies in shells that aren't named, such as most elements' outer s, or in no orbital, as between the atoms. Most metals' empty p shells aren't projected on, so their neighbours' counts and shares take in part of that weight."], "structure": {"cell": {"a": 3.617, "c": 6.359}, "sites": [["Ni", "4i", 0, 0.5, 0.298], ["Pd", "1a", 0, 0, 0], ["Al", "1c", 0.5, 0.5, 0], ["P", "1b", 0, 0, 0.5]], "relaxed_in": "r²SCAN", "starting_structure": "a calculated one from the Open Quantum Materials Database"}, "values": {"filled_shells": {"Ni 3d": {"electrons_per_atom": 8.9, "centre_eV": -2.13, "lower_mark_eV": -4.2, "upper_mark_eV": -1.0}, "Pd 4d": {"electrons_per_atom": 9.3, "centre_eV": -4.03, "lower_mark_eV": -5.8, "upper_mark_eV": -1.7}, "Al 3p": {"electrons_per_atom": 2.3, "centre_eV": -4.25, "lower_mark_eV": -7.2, "upper_mark_eV": -1.6}, "P 3p": {"electrons_per_atom": 3.8, "centre_eV": -5.8, "lower_mark_eV": -7.5, "upper_mark_eV": -2.4}}, "states_at_the_fermi_level_per_eV_per_atom": 0.16, "mean_states_per_eV_per_atom_in_ranges_from_the_fermi_level": {"−1.5 to 0 eV": 1.23, "−0.3 to 0 eV": 0.14, "0 to 0.3 eV": 0.22, "0 to 1.5 eV": 0.4}, "shares_at_the_fermi_level_percent": {"Ni 3d": 59, "Al 3p": 11, "P 3p": 10, "Pd 4d": 8, "the rest": 12}, "states_at_the_fermi_level_per_eV_per_atom_of_its_element": {"Ni 3d": 0.16, "Pd 4d": 0.084, "Al 3p": 0.12, "P 3p": 0.11}}, "ground_state": {"method": "r²SCAN", "program": "our DFT code", "energy_above_hull_meV_per_atom": 0, "magnetic_order": "none"}, "notes_on_the_results": {"notes": ["Within 1.5 eV of the Fermi level the density of states, per eV and atom and averaged over about 0.1 eV, is highest (2.82) at −1.35 eV. It stays above half of that from −1.98 to −0.98 eV, which reaches beyond those 1.5 eV. Within 1.5 eV of the Fermi level it is lowest (0.14) at −0.15 eV."]}, "run_times": {"this_property": ["Our DFT code, r²SCAN single point with density of states (7 atoms, 600 k-points, 3,564-point k-mesh for the density of states): 36 s on 4 vCPUs (AMD EPYC)."]}}